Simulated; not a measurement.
{"series": "exchange with a surface group, as the crystal changes (reaction: AsH₃(g) + CH₃* → AsH₂* + CH₄(g); face: (111)A-2×2; cover of the other sites: none; other atom's group: H)", "what_changes": "the crystal", "about": "These values are gathered from the members' own records, and the series may have further members that aren't given here. A pair of members is compared in the methods that have both. The methods disagree on it if two put it in opposite orders, each by more than any stated margin, and it's otherwise too close to tell if one is within that margin. Signs are counted likewise. A percentage is null where the mean size is within the margin. Agreement between methods doesn't show that they're right.", "quantities": [{"quantity": "the barrier from the lowest earlier minimum on the surface to the saddle, in eV", "methods_and_checks": ["Plane-wave PAW DFT on slabs in the DFT code, with no zero-point terms. A learned potential proposed the structures, r²SCAN+rVV10 converged them, and any other method is a single point on those. This sort of step hasn't been checked against measurements. Where 17 of our saddles' energies from the gas were set against experiments, mostly for small molecules on silicon and metals, r²SCAN+rVV10 was off by 0.38 eV on average (70% of their mean size), and too low in 16. On the same structures the error was 0.30 eV (55%) in rev-vdW-DF2, 0.28 eV (51%) in RPBE. RPBE has no dispersion term, so can put a state that dispersion binds, as it does a large adsorbed molecule, far too high. The methods' agreement is therefore also counted without it."], "members": [{"member": "GaAs, at a surface Ga atom", "r²SCAN+rVV10": 0.99, "HSE06-D3(BJ)": 1.02, "rev-vdW-DF2": 1.0, "RPBE": 1.11, "ωB97M-V": 1.25}, {"member": "InP, at a surface In atom", "r²SCAN+rVV10": 0.8, "HSE06-D3(BJ)": 0.84, "rev-vdW-DF2": 0.82, "RPBE": 0.94, "ωB97M-V": 1.06}], "agreement": {"margin": 0.03, "all methods but RPBE": {"on_each_member's_sign": {"agree": 2, "disagree": 0}, "on_each_pair's_order": {"agree": 1, "disagree": 0}}, "all methods": {"on_each_member's_sign": {"agree": 2, "disagree": 0}, "on_each_pair's_order": {"agree": 1, "disagree": 0}}, "HSE06-D3(BJ) against r²SCAN+rVV10": {"on_each_member's_sign": {"agree": 2, "disagree": 0}, "on_each_pair's_order": {"agree": 1, "disagree": 0}, "mean_difference": 0.035, "mean_absolute_difference_as_percent_of_the_mean_size": 3.9, "mean_absolute_difference_in_changes_between_members_as_percent_of_their_mean_size": 5.3}, "rev-vdW-DF2 against r²SCAN+rVV10": {"on_each_member's_sign": {"agree": 2, "disagree": 0}, "on_each_pair's_order": {"agree": 1, "disagree": 0}, "mean_difference": 0.015, "mean_absolute_difference_as_percent_of_the_mean_size": 1.7, "mean_absolute_difference_in_changes_between_members_as_percent_of_their_mean_size": 5.3}, "ωB97M-V against r²SCAN+rVV10": {"on_each_member's_sign": {"agree": 2, "disagree": 0}, "on_each_pair's_order": {"agree": 1, "disagree": 0}, "mean_difference": 0.26, "mean_absolute_difference_as_percent_of_the_mean_size": 29.1, "mean_absolute_difference_in_changes_between_members_as_percent_of_their_mean_size": 0.0}, "RPBE against r²SCAN+rVV10": {"on_each_member's_sign": {"agree": 2, "disagree": 0}, "on_each_pair's_order": {"agree": 1, "disagree": 0}, "mean_difference": 0.13, "mean_absolute_difference_as_percent_of_the_mean_size": 14.5, "mean_absolute_difference_in_changes_between_members_as_percent_of_their_mean_size": 10.5}}}, {"quantity": "the largest rise on the whole way from the reactants to the products, any desorption included, in eV", "methods_and_checks": ["Plane-wave PAW DFT on slabs in the DFT code, with no zero-point terms. A learned potential proposed the structures, r²SCAN+rVV10 converged them, and any other method is a single point on those. This sort of step hasn't been checked against measurements. Where 17 of our saddles' energies from the gas were set against experiments, mostly for small molecules on silicon and metals, r²SCAN+rVV10 was off by 0.38 eV on average (70% of their mean size), and too low in 16. On the same structures the error was 0.30 eV (55%) in rev-vdW-DF2, 0.28 eV (51%) in RPBE. RPBE has no dispersion term, so can put a state that dispersion binds, as it does a large adsorbed molecule, far too high. The methods' agreement is therefore also counted without it."], "members": [{"member": "GaAs, at a surface Ga atom", "r²SCAN+rVV10": 0.99, "HSE06-D3(BJ)": 1.02, "rev-vdW-DF2": 1.0, "RPBE": 1.11, "ωB97M-V": 1.25}, {"member": "InP, at a surface In atom", "r²SCAN+rVV10": 0.8, "HSE06-D3(BJ)": 0.84, "rev-vdW-DF2": 0.82, "RPBE": 0.94, "ωB97M-V": 1.06}], "agreement": {"margin": 0.03, "all methods but RPBE": {"on_each_member's_sign": {"agree": 2, "disagree": 0}, "on_each_pair's_order": {"agree": 1, "disagree": 0}}, "all methods": {"on_each_member's_sign": {"agree": 2, "disagree": 0}, "on_each_pair's_order": {"agree": 1, "disagree": 0}}, "HSE06-D3(BJ) against r²SCAN+rVV10": {"on_each_member's_sign": {"agree": 2, "disagree": 0}, "on_each_pair's_order": {"agree": 1, "disagree": 0}, "mean_difference": 0.035, "mean_absolute_difference_as_percent_of_the_mean_size": 3.9, "mean_absolute_difference_in_changes_between_members_as_percent_of_their_mean_size": 5.3}, "rev-vdW-DF2 against r²SCAN+rVV10": {"on_each_member's_sign": {"agree": 2, "disagree": 0}, "on_each_pair's_order": {"agree": 1, "disagree": 0}, "mean_difference": 0.015, "mean_absolute_difference_as_percent_of_the_mean_size": 1.7, "mean_absolute_difference_in_changes_between_members_as_percent_of_their_mean_size": 5.3}, "ωB97M-V against r²SCAN+rVV10": {"on_each_member's_sign": {"agree": 2, "disagree": 0}, "on_each_pair's_order": {"agree": 1, "disagree": 0}, "mean_difference": 0.26, "mean_absolute_difference_as_percent_of_the_mean_size": 29.1, "mean_absolute_difference_in_changes_between_members_as_percent_of_their_mean_size": 0.0}, "RPBE against r²SCAN+rVV10": {"on_each_member's_sign": {"agree": 2, "disagree": 0}, "on_each_pair's_order": {"agree": 1, "disagree": 0}, "mean_difference": 0.13, "mean_absolute_difference_as_percent_of_the_mean_size": 14.5, "mean_absolute_difference_in_changes_between_members_as_percent_of_their_mean_size": 10.5}}}, {"quantity": "the saddle's energy from the gas, in eV", "methods_and_checks": ["Plane-wave PAW DFT on slabs in the DFT code, with no zero-point terms. A learned potential proposed the structures, r²SCAN+rVV10 converged them, and any other method is a single point on those. This sort of step hasn't been checked against measurements. Where 17 of our saddles' energies from the gas were set against experiments, mostly for small molecules on silicon and metals, r²SCAN+rVV10 was off by 0.38 eV on average (70% of their mean size), and too low in 16. On the same structures the error was 0.30 eV (55%) in rev-vdW-DF2, 0.28 eV (51%) in RPBE. RPBE has no dispersion term, so can put a state that dispersion binds, as it does a large adsorbed molecule, far too high. The methods' agreement is therefore also counted without it."], "members": [{"member": "GaAs, at a surface Ga atom", "r²SCAN+rVV10": 0.49, "HSE06-D3(BJ)": 0.36, "rev-vdW-DF2": 0.61, "RPBE": 1.11, "ωB97M-V": 0.74}, {"member": "InP, at a surface In atom", "r²SCAN+rVV10": 0.33, "HSE06-D3(BJ)": 0.25, "rev-vdW-DF2": 0.46, "RPBE": 0.94, "ωB97M-V": 0.58}], "agreement": {"margin": 0.03, "all methods but RPBE": {"on_each_member's_sign": {"agree": 2, "disagree": 0}, "on_each_pair's_order": {"agree": 1, "disagree": 0}}, "all methods": {"on_each_member's_sign": {"agree": 2, "disagree": 0}, "on_each_pair's_order": {"agree": 1, "disagree": 0}}, "HSE06-D3(BJ) against r²SCAN+rVV10": {"on_each_member's_sign": {"agree": 2, "disagree": 0}, "on_each_pair's_order": {"agree": 1, "disagree": 0}, "mean_difference": -0.105, "mean_absolute_difference_as_percent_of_the_mean_size": 25.6, "mean_absolute_difference_in_changes_between_members_as_percent_of_their_mean_size": 31.2}, "rev-vdW-DF2 against r²SCAN+rVV10": {"on_each_member's_sign": {"agree": 2, "disagree": 0}, "on_each_pair's_order": {"agree": 1, "disagree": 0}, "mean_difference": 0.125, "mean_absolute_difference_as_percent_of_the_mean_size": 30.5, "mean_absolute_difference_in_changes_between_members_as_percent_of_their_mean_size": 6.3}, "ωB97M-V against r²SCAN+rVV10": {"on_each_member's_sign": {"agree": 2, "disagree": 0}, "on_each_pair's_order": {"agree": 1, "disagree": 0}, "mean_difference": 0.25, "mean_absolute_difference_as_percent_of_the_mean_size": 61.0, "mean_absolute_difference_in_changes_between_members_as_percent_of_their_mean_size": 0.0}, "RPBE against r²SCAN+rVV10": {"on_each_member's_sign": {"agree": 2, "disagree": 0}, "on_each_pair's_order": {"agree": 1, "disagree": 0}, "mean_difference": 0.615, "mean_absolute_difference_as_percent_of_the_mean_size": 150.0, "mean_absolute_difference_in_changes_between_members_as_percent_of_their_mean_size": 6.3}}}, {"quantity": "the adsorption energy, in eV", "methods_and_checks": ["Plane-wave PAW DFT on slabs in the DFT code, with no zero-point terms. A learned potential proposed the structures, r²SCAN+rVV10 converged them, and any other method is a single point on those. This sort of step hasn't been checked against measurements. Where 17 of our saddles' energies from the gas were set against experiments, mostly for small molecules on silicon and metals, r²SCAN+rVV10 was off by 0.38 eV on average (70% of their mean size), and too low in 16. On the same structures the error was 0.30 eV (55%) in rev-vdW-DF2, 0.28 eV (51%) in RPBE. RPBE has no dispersion term, so can put a state that dispersion binds, as it does a large adsorbed molecule, far too high. The methods' agreement is therefore also counted without it."], "members": [{"member": "GaAs, at a surface Ga atom", "r²SCAN+rVV10": -0.51, "HSE06-D3(BJ)": -0.66, "rev-vdW-DF2": -0.38, "RPBE": 0.0, "ωB97M-V": -0.5}, {"member": "InP, at a surface In atom", "r²SCAN+rVV10": -0.47, "HSE06-D3(BJ)": -0.59, "rev-vdW-DF2": -0.36, "RPBE": 0.0, "ωB97M-V": -0.48}], "agreement": {"margin": 0.03, "all methods but RPBE": {"on_each_member's_sign": {"agree": 2, "disagree": 0}, "on_each_pair's_order": {"agree": 0, "disagree": 0, "too_close_to_tell": 1}}, "all methods": {"on_each_member's_sign": {"agree": 0, "disagree": 0, "too_close_to_tell": 2}, "on_each_pair's_order": {"agree": 0, "disagree": 0, "too_close_to_tell": 1}}, "HSE06-D3(BJ) against r²SCAN+rVV10": {"on_each_member's_sign": {"agree": 2, "disagree": 0}, "on_each_pair's_order": {"agree": 1, "disagree": 0}, "mean_difference": -0.135, "mean_absolute_difference_as_percent_of_the_mean_size": 27.6, "mean_absolute_difference_in_changes_between_members_as_percent_of_their_mean_size": 75.0}, "rev-vdW-DF2 against r²SCAN+rVV10": {"on_each_member's_sign": {"agree": 2, "disagree": 0}, "on_each_pair's_order": {"agree": 0, "disagree": 0, "too_close_to_tell": 1}, "mean_difference": 0.12, "mean_absolute_difference_as_percent_of_the_mean_size": 24.5, "mean_absolute_difference_in_changes_between_members_as_percent_of_their_mean_size": 50.0}, "ωB97M-V against r²SCAN+rVV10": {"on_each_member's_sign": {"agree": 2, "disagree": 0}, "on_each_pair's_order": {"agree": 0, "disagree": 0, "too_close_to_tell": 1}, "mean_difference": 0.0, "mean_absolute_difference_as_percent_of_the_mean_size": 2.0, "mean_absolute_difference_in_changes_between_members_as_percent_of_their_mean_size": 50.0}, "RPBE against r²SCAN+rVV10": {"on_each_member's_sign": {"agree": 0, "disagree": 0, "too_close_to_tell": 2}, "on_each_pair's_order": {"agree": 0, "disagree": 0, "too_close_to_tell": 1}, "mean_difference": 0.49, "mean_absolute_difference_as_percent_of_the_mean_size": 100.0, "mean_absolute_difference_in_changes_between_members_as_percent_of_their_mean_size": 100.0}}}, {"quantity": "the reaction energy, in eV", "methods_and_checks": ["Plane-wave PAW DFT on slabs in the DFT code, with no zero-point terms. A learned potential proposed the structures, r²SCAN+rVV10 converged them, and any other method is a single point on those. This sort of step hasn't been checked against measurements. Where 17 of our saddles' energies from the gas were set against experiments, mostly for small molecules on silicon and metals, r²SCAN+rVV10 was off by 0.38 eV on average (70% of their mean size), and too low in 16. On the same structures the error was 0.30 eV (55%) in rev-vdW-DF2, 0.28 eV (51%) in RPBE. RPBE has no dispersion term, so can put a state that dispersion binds, as it does a large adsorbed molecule, far too high. The methods' agreement is therefore also counted without it."], "members": [{"member": "GaAs, at a surface Ga atom", "r²SCAN+rVV10": -0.94, "HSE06-D3(BJ)": -1.05, "rev-vdW-DF2": -0.92, "RPBE": -0.89, "ωB97M-V": -0.9}, {"member": "InP, at a surface In atom", "r²SCAN+rVV10": -1.16, "HSE06-D3(BJ)": -1.25, "rev-vdW-DF2": -1.12, "RPBE": -1.09, "ωB97M-V": -1.12}], "agreement": {"margin": 0.03, "all methods but RPBE": {"on_each_member's_sign": {"agree": 2, "disagree": 0}, "on_each_pair's_order": {"agree": 1, "disagree": 0}}, "all methods": {"on_each_member's_sign": {"agree": 2, "disagree": 0}, "on_each_pair's_order": {"agree": 1, "disagree": 0}}, "HSE06-D3(BJ) against r²SCAN+rVV10": {"on_each_member's_sign": {"agree": 2, "disagree": 0}, "on_each_pair's_order": {"agree": 1, "disagree": 0}, "mean_difference": -0.1, "mean_absolute_difference_as_percent_of_the_mean_size": 9.5, "mean_absolute_difference_in_changes_between_members_as_percent_of_their_mean_size": 9.1}, "rev-vdW-DF2 against r²SCAN+rVV10": {"on_each_member's_sign": {"agree": 2, "disagree": 0}, "on_each_pair's_order": {"agree": 1, "disagree": 0}, "mean_difference": 0.03, "mean_absolute_difference_as_percent_of_the_mean_size": 2.9, "mean_absolute_difference_in_changes_between_members_as_percent_of_their_mean_size": 9.1}, "ωB97M-V against r²SCAN+rVV10": {"on_each_member's_sign": {"agree": 2, "disagree": 0}, "on_each_pair's_order": {"agree": 1, "disagree": 0}, "mean_difference": 0.04, "mean_absolute_difference_as_percent_of_the_mean_size": 3.8, "mean_absolute_difference_in_changes_between_members_as_percent_of_their_mean_size": 0.0}, "RPBE against r²SCAN+rVV10": {"on_each_member's_sign": {"agree": 2, "disagree": 0}, "on_each_pair's_order": {"agree": 1, "disagree": 0}, "mean_difference": 0.06, "mean_absolute_difference_as_percent_of_the_mean_size": 5.7, "mean_absolute_difference_in_changes_between_members_as_percent_of_their_mean_size": 9.1}}}]}